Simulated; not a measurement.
{"formula": "PdGa", "space_group": "P2_13", "property": "vacancy", "of": {"defect": "Ga vacancy", "charge": 0}, "method": {"name": "r²SCAN supercell, relaxed in a fixed cell", "program": "dft", "known_error": "In 25 pure metals the vacancy's energy was 0.3 eV from the measured one on average and up to 1.1 eV off; no alloy or metallic compound was checked, and of magnetic compounds only two oxides, whose O vacancies were 0.3 and 0.9 eV too high."}, "notes": ["It is in a supercell of 64 atoms that repeats every 9.8 Å.", "In the compound the chemical potential of Ga is at most its element's, and wherever it is lower, the vacancy costs less by as much."], "caution": "Some of these results are doubtful; see the notes after them.", "values": {"formation_energy_with_its_atom_put_in_its_element_eV": 1.94, "the_same_with_no_atom_moved_eV": 2.08, "element_as": "α-Ga (space group Cmce)", "change_of_net_moment_muB": 0.0}, "structure": {"cell": {"a": 4.905}, "sites": [["Pd", "4a", 0.3581, 0.3581, 0.3581], ["Ga", "4a", 0.6571, 0.6571, 0.6571]], "relaxed_in": "r²SCAN", "starting_structure": "a measured one from the Crystallography Open Database"}, "ground_state": {"method": "r²SCAN", "program": "dft", "energy_above_hull_meV_per_atom": 0, "magnetic_order": "none"}, "notes_on_the_results": {"notes": ["The energy with no atom moved is rough, since it adds the gain by relaxing as found on the relaxation's coarser k-points.", "Relaxing moves the nearest atoms: 7 Pd by 0.01 Å outwards on average; 6 Ga by 0.09 Å inwards.", "The final run's finer k-points lowered the vacancy's energy by 0.12 eV, which is included. A learned potential (PET-OMat) gave DFT its first guess, and found no other low minimum by pushing the atoms around this vacancy.", "The remaining notes are on the crystal's structure and ground state.", "Learned potentials relaxed some other structures of this formula and put them higher, and DFT didn't calculate them, so one may still be lower."]}, "run_times": {"this_property": ["The learned potential PET-OMat, relaxations of a supercell with a vacancy (63 atoms, 1 defect position): 25 s on 16 vCPUs (AMD EPYC).", "r²SCAN relaxation in a fixed cell, 2 runs (3×3×3 k-mesh, 4 steps): 46 s (63 atoms) and 49 s (64 atoms) on 16 vCPUs (AMD EPYC).", "r²SCAN single point, 4 runs (63 atoms): from 33 s (3×3×3 k-mesh) to 3.5 min (250 k-points) on 16 vCPUs (AMD EPYC), summing to 6.5 min.", "r²SCAN single point, 2 runs (8 atoms): 8 s (6×6×6 k-mesh) and 26 s (2,000 k-points) on 4 vCPUs (AMD EPYC).", "Together these used 2.3 vCPU-hours.", "Its runs, timed or not, include those on the perfect crystal, but not any shared ones behind its element's energy."]}}